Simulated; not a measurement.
{"formula": "La2Ni2In", "space_group": "Cmmm", "property": "optical response and colour of a metal", "method": {"name": "r²SCAN", "program": "dft", "known_error": "In our tests on 21 metals, its reflectance near 633 nm missed the measured one by 4 percentage points in the median, but by 19 to 28 in copper, TiN and AuAl₂, and in an earlier test by 38 in VN."}, "notes": ["The spectrum is that of independent particles, without local fields or spin–orbit coupling. The free electrons' damping isn't calculated, but taken as 0.1 eV. The transitions between bands are smeared by 0.1 eV, and their lifetimes, which would smooth peaks and dips, are left out.", "A reflectance is a flat surface's at normal incidence, and the colour is that of its mirror reflection in daylight. They and ε are means over polarisations. The film is free-standing and has that mean ε, and the sunlight is AM1.5G. The sphere is far smaller than the wavelength, and a value for a range is a mean over photon energy.", "r²SCAN misplaces the f levels of La, so the transitions from or to them are unreliable.", "The lowest plasmon is taken as the first energy at which ε₁ rises through zero with an ε₂ under 2, or under 5 if that zero is sharp. The strongest peak of energy loss can lie far higher. Over 8 eV ε₁ often grazes zero, so the plasmon can be many eV wide, and another zero could have counted. Its energy hasn't been tested against measurement."], "values": {"unscreened_plasma_energy_of_free_electrons_eV": 3.78, "least_unscreened_plasma_energy_over_polarisations_eV": 2.58, "polarisation_of_plasmon_and_onset": "along a", "lowest_plasmon_eV": 11.62, "interband_onset_eV": null, "reflectance_percent": {"450 nm": 51, "550 nm": 58, "633 nm": 58, "650 nm": 58}, "permittivity_at_633_nm": {"ε1": -3.9, "ε2": 21}, "interband_ε2": {"0.5 eV": 61, "0.75 eV": 46, "1 eV": 34, "1.25 eV": 27, "1.5 eV": 24, "2 eV": 20, "3 eV": 12, "5 eV": 6.5}, "plasmonic_quality_−ε1/ε2_at_633_nm": 0.19, "colour_CIELAB": {"L*": 80, "a*": -2, "b*": 5, "C*": 5}, "sunlight_absorbed_by_an_opaque_piece_percent": 40, "daylight_through_a_10_nm_film_percent": 24, "width_of_hyperbolic_range_eV": 0.0, "absorption_of_a_small_sphere_in_water_um2_per_um3": {"400 to 700 nm": 18, "700 to 1350 nm": 5.4}, "mean_interband_ε2_from_800_to_2500_nm": 37}, "structure": {"cell": {"a": 4.008, "b": 14.773, "c": 3.905}, "sites": [["La", "4i", 0, 0.1378, 0], ["Ni", "4j", 0, 0.2999, 0.5], ["In", "2c", 0.5, 0, 0.5]], "relaxed_in": "r²SCAN", "starting_structure": "a calculated one from the Alexandria database"}, "ground_state": {"method": "r²SCAN", "program": "dft", "energy_above_hull_meV_per_atom": 0, "magnetic_order": "none"}, "notes_on_the_results": {"notes": ["The free electrons' plasma energy is 3.78 eV (4.6 along a, 2.6 along b and 3.9 along c). The plasmon is given for light polarised along a, where the crystal conducts best. With the transitions between bands, the lowest plasmon lies at 11.62 eV, where that polarisation's ε₁ rises through zero and ε₂, with the free electrons' part, is 0.69.", "For light polarised along a, the ε₂ of the transitions between bands is already over 1 at 0.3 eV, the lowest energy that is looked at, so no onset is given. A clear window, in which it stays under 1 just above the plasmon, is looked for only where the plasmon lies under 5 eV.", "At 633 nm, by axis, ε is −5.4 + 21i along a, 0.07 + 17i along b and −6.4 + 24i along c. Depending on the polarisation, it reflects 60% along a, 51% along b and 62% along c, a contrast of 11 points.", "The absorption of a small sphere of it in water has no strong, clear peak between 0.5 and 5 eV, but rises to 82 μm² per μm³ by 5 eV. The sphere's plasmon needs ε₁ near −3.5 and a small ε₂.", "From 1.14 eV to 1.68 eV, ε₁ is negative for one polarisation and positive for another, and that is the widest of several such stretches. But to count as hyperbolic it has to be larger in size than ε₂ in both, and no such range is 0.05 eV wide. Within that stretch it comes nearest at 1.36 eV, where ε is −8.6 + 29i along a, −8.9 + 25i along b and 8.5 + 26i along c."]}, "run_times": {"this_property": ["r²SCAN single point with independent-particle optics (5 atoms, 512 k-points, 256-point k-mesh for the optics, 104 bands, k·p interpolation between the k-points): 90 s on 4 vCPUs (AMD EPYC)."]}}